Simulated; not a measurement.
{"film": "amorphous InGaZnO₄", "defect": "one H in an oxygen vacancy", "method": "Plane-wave PAW DFT in VASP 6.6.1, with the potentials In_d, Ga_d_GW, Zn, O and H, at 450 eV, in a periodic amorphous cell of about 72 metal atoms, made self-consistent at the one k-point (¼, ¼, ¼). Each run begins with a rough one in PBEsol, which in a charged cell gives a BRMIX warning, as it starts from neutral atoms. Every run is a single point at a structure that r²SCAN relaxed in our DFT code, in a cell that a learned potential had quenched. A defect's structure is a minimum from a search about one site. It needn't be the lowest there, nor its charge the stable one. The cell has one defect for about 100 O, and a uniform background cancels any charge. Its O are matched to the perfect film's by the least movement, which also names any vacant site, and a distance from the defect is from the nearest of that site and its H. r²SCAN and LAK are meta-GGAs, and HSE06 is a screened hybrid. A shift is a core electron's binding energy, as XPS sees it, less its element's mean in the perfect cell. An initial-state shift has no hole, and is that of the depth of r²SCAN's 1s level, for the metals too. A shift with the hole comes from the cost in total energy of taking an electron from one atom's O 1s, In 3d, Ga 2p or Zn 2p shell and out of the cell, while the valence electrons relax, without spin, and the atoms and the other core electrons are held. That cost less the 1s level's depth is set against its mean over eight O, or two atoms of that metal, drawn at random from the perfect cell, and the difference is added to the initial-state shift. A defect's cell is aligned with the perfect one on the levels of the half of the atoms that lie furthest from the defect. The atoms described are any hydroxyl's O, the nearest metal to any H on metal and, where electrons are trapped, the nearby metal or pair of metals whose spheres gain most s electrons in r²SCAN. Beside an H, those must also match the metals that hold the electrons in our DFT code. If that leaves no O or no metal, the most changed one is added, which is that within 4 Å whose 1s level the defect moves most, up or down. In, Ga and Zn count as bonded to O within 2.65, 2.35 and 2.5 Å, and to H within 2.45, 2.2 and 2.25, and H to O within 1.3.", "film's_making": "The film is modelled by 8 cubic, periodic and stoichiometric cells of 168 atoms, with no surface and no hydrogen of their own. A learned potential cooled each from a melt, at 10 K/ps from 1,900 to 700 K, at no pressure. r²SCAN relaxed the cells to zero pressure, though a cube keeps a shear stress of about 1 GPa, and aged them: it put a vacancy (neutral, and +2) or a proton at each O, or a hydride beside each metal atom, relaxed, undid that and relaxed again, and kept any form that was over 0.04 eV lower with no O–O or metal–metal bond. A wider search can still find lower ones. A sputtered or ALD film isn't made so, and its structure may differ.", "known_errors": "An initial-state shift can have the wrong sign beside a defect: in our first 450 or so defects, r²SCAN's hole added 0.4 to 1.0 eV at a hydroxyl, and took 0.3 to 1.0 eV from a metal with trapped electrons, 0.2 ± 0.1 from a hydride's metal and 0.1 ± 0.2 from an O beside a vacancy. Beside a charged defect that was alone, with no free carriers, the shifts would be roughly 0.2 eV higher for each positive charge and lower for each negative one, which can be 100% of them, and that isn't added. The few drawn atoms leave the zero of the shifts with a hole unsure by about 0.04 eV, or 8% of a shift of 0.5 eV. In five defects' cells, a cutoff of 600 eV or four k-points moved r²SCAN's shifts by at most 0.01 eV, or 2% of their mean size. Between gases, such shifts were within about 5% of those of PySCF with all electrons, though each metal had only two or three gases. No larger cell was tried, and no second code has repeated a film.", "lab_check": "Against hydroxyls' measured O 1s shifts in eight crystalline hydroxides and oxyhydroxides, r²SCAN's were 14% (0.16 eV) off on average, mostly too small, which passes our bar of 25%. LAK's and HSE06's were 12% off. In amorphous InGaZnO₄, ZnGa₂O₄ and ZnAl₂O₄, seven separations of O 1s from a metal's line, less the same in that metal's own oxide, were 92% (0.23 eV) off in r²SCAN, which misses that bar, though the sources themselves scatter by 0.1 to 0.3 eV. The shifts of metal–metal bonds in GaSe and InSe had the right sign and were 33% too small, but are too few for a test. No shift at a vacancy or a hydride was checked.", "series": "XPS shifts: single H atoms in oxygen vacancies in amorphous InGaZnO₄", "cell": {"name": "cell 2, site 148", "atoms_with_no_defect": "In24 Ga24 Zn24 O96", "side_Å": 12.93, "film's_density_g/cm³": 5.84}, "charge": "−1", "hydrogen_is": "H on metal", "metals_about_the_vacant_site_in_the_perfect_film": "In2GaZn", "atoms_within_4_Å_of_the_defect_or_described_below,_by_their_numbers_in_this_cell,_xyz_in_Å": "the vacant site: -1.06 0.39 0.16; H 167: 0.00 0.00 0.00; Ga 24: 0.64 1.30 -0.70; In 13: -0.66 -1.28 -1.36; In 5: -1.98 -0.55 1.74; Zn 64: -3.16 0.96 -0.12; O 93: 1.22 1.79 1.14; O 112: -0.07 0.62 -2.42; O 142: -0.87 -2.32 0.49; O 146: -2.57 -0.42 -1.71; O 129: 2.38 0.70 -1.30; O 131: 1.38 -2.28 -1.23; O 126: -2.82 2.85 0.44; O 120: 0.05 3.10 -0.93; Ga 30: 2.84 -1.14 -1.00; Zn 55: -1.90 1.01 -2.98; O 115: -0.55 -0.24 3.39; O 85: 3.12 -0.92 0.78; Zn 56: 0.89 -3.25 0.45; Zn 53: 0.56 1.44 3.10; Ga 33: -1.77 3.72 -0.81; In 21: 3.20 1.21 0.97; O 135: -2.49 2.70 -2.24; O 78: -4.66 0.28 1.09", "about_this_form": ["In r²SCAN this form's highest filled level lies over the conduction edge or within 0.3 eV of it, so in a larger cell the band may take its electrons.", "Its H is bonded as at charge +1, and metals nearby trap the two further electrons. Except in Ga-rich films with no In, such forms nearly always lie over their site's form at +1 in HSE06, even with the Fermi level at the conduction edge."], "atoms": [{"line": "O 1s of atom 135", "is": "the most changed O within 4 Å", "neighbours_(and_how_many_O_each_metal_has)": "Ga at 1.80 Å (4 O), Ga at 1.90 Å (5 O), Zn at 1.93 Å (4 O)", "from_the_defect_Å": 3.62, "in_the_perfect_film": "Ga at 1.82 Å (4 O), Ga at 1.95 Å (5 O), Zn at 1.97 Å (4 O), Zn at 2.27 Å (6 O)", "moved_from_there_Å": 0.2, "initial-state_shift_in_r²SCAN_eV": -0.39, "of_which_the_change_from_the_perfect_film_eV": -0.33, "shift_with_the_hole_eV": {"r²SCAN": -0.02, "LAK": -0.03, "HSE06": -0.04}}, {"line": "Ga 2p of atom 24", "is": "the nearest metal to an H on metal", "neighbours": "O at 1.90, 1.94, 1.98 and 1.98 Å; H at 1.61 Å; nearest metal In at 2.97 Å", "from_the_defect_Å": 1.61, "in_the_perfect_film": "O at 1.89, 1.90, 1.94, 1.96 and 2.04 Å; nearest metal In at 2.98 Å", "moved_from_there_Å": 0.25, "initial-state_shift_in_r²SCAN_eV": 0.48, "of_which_the_change_from_the_perfect_film_eV": 0.08, "shift_with_the_hole_eV": {"r²SCAN": 0.22, "LAK": 0.26, "HSE06": 0.2}}, {"line": "In 3d of atom 5", "is": "a metal with a share of the trapped electrons", "neighbours": "O at 2.20, 2.25, 2.41 and 2.44 Å; nearest metal Zn at 2.67 Å", "from_the_defect_Å": 2.06, "in_the_perfect_film": "O at 2.12, 2.18, 2.18, 2.20, 2.27 and 2.30 Å; nearest metal Zn at 3.08 Å", "moved_from_there_Å": 0.19, "s_electrons_gained_in_r²SCAN": 0.3, "initial-state_shift_in_r²SCAN_eV": 0.09, "of_which_the_change_from_the_perfect_film_eV": -0.29, "shift_with_the_hole_eV": {"r²SCAN": -0.59, "LAK": -0.57, "HSE06": -0.67}}, {"line": "Zn 2p of atom 64", "is": "a metal with a share of the trapped electrons", "neighbours": "O at 1.99, 2.04, 2.04 and 2.19 Å; nearest metal In at 2.67 Å", "from_the_defect_Å": 2.19, "in_the_perfect_film": "O at 1.99, 2.05, 2.06, 2.13, 2.20 and 2.27 Å; nearest metal Zn at 2.86 Å", "moved_from_there_Å": 0.38, "s_electrons_gained_in_r²SCAN": 0.06, "initial-state_shift_in_r²SCAN_eV": 0.22, "of_which_the_change_from_the_perfect_film_eV": 0.71, "shift_with_the_hole_eV": {"r²SCAN": -0.41, "LAK": -0.46, "HSE06": -0.49}}], "other_atoms_within_4_Å": {"columns": "the atom (and its neighbours), its distance from the defect in Å, its initial-state shift in r²SCAN, and the change in that from the perfect film, in eV", "rows": ["In 13 (5 O and 1 H, was 6 O) 1.98 0.11 0.10", "O 93 (In2GaZn) 2.45 0.20 -0.11", "O 112 (In2GaZn) 2.50 0.19 -0.15", "O 142 (In3Zn) 2.52 0.01 -0.24", "O 146 (InZn3) 2.53 0.22 0.28", "O 129 (In3Ga2) 2.80 0.47 0.02", "O 131 (In2GaZn) 2.94 0.52 -0.10", "O 126 (InGaZn) 3.03 -0.46 0.21", "O 120 (In2Ga2) 3.12 0.61 0.04", "Ga 30 (4 O) 3.22 0.07 0.00", "Zn 55 (4 O) 3.31 -0.21 -0.12", "O 115 (InGaZn2) 3.33 0.57 -0.08", "O 85 (In2Ga) 3.35 -0.20 -0.03", "Zn 56 (4 O) 3.40 0.47 -0.08", "Zn 53 (4 O) 3.46 0.09 0.01", "Ga 33 (5 O) 3.54 -0.34 -0.01", "In 21 (5 O) 3.55 0.11 0.08", "O 78 (InGaZn2, was In2Zn2) 3.71 -0.04 -0.24"]}, "initial-state_shifts_in_r²SCAN_of_the_cell's_95_O": {"mean_change_from_the_perfect_film_of_the_12_within_4_Å_eV": -0.06, "greatest_eV": {"here": 0.69, "at_the_same_sites_in_the_perfect_film": 0.64}, "number_over_+0.8_eV": {"here": 0, "at_the_same_sites_in_the_perfect_film": 0}}, "rough_addition_to_the_shifts_beside_the_defect_if_it_were_alone,_with_no_background_or_free_carriers,_as_a_point_charge_in_the_film's_calculated_static_permittivity_eV": -0.2, "mean_seconds_for_one_hole_on_16_vCPUs,_with_the_last_two_starting_from_r²SCAN's_orbitals": {"the start in PBEsol": 258, "r²SCAN": 439, "LAK": 516, "HSE06": 2672}, "run_times": ["r²SCAN ground state, with core levels and field gradients, in VASP, 2 runs (168 atoms): 1,279 to 1,333 s each on 16 vCPUs (AMD EPYC, Intel Xeon).", "single points with a core hole in r²SCAN, then LAK, then HSE06, in VASP, 4 runs (168 atoms): 2,989 to 5,086 s each on 16 vCPUs (AMD EPYC, Intel Xeon).", "LAK ground state, with core levels and field gradients, in VASP (168 atoms): 922 s on 16 vCPUs (AMD EPYC).", "HSE06 ground state, with core levels and field gradients, in VASP (168 atoms): 3,325 s on 16 vCPUs (Intel Xeon)."]}